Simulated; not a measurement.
{"formula": "RhVSe4", "space_group": "Cm", "property": "electric field gradients and quadrupole couplings", "method": {"name": "r²SCAN+rVV10", "program": "dft", "known_error": "In our tests on 74 crystals, 83 quadrupole couplings of various elements lay typically 10% from the measured ones, and within 25% four times in five, though small ones can be far off."}, "notes": ["The gradients are for atoms at rest. Vzz is the tensor's principal value of largest size. A coupling is the size of eQVzz/h, for the isotope's tabulated quadrupole moment Q (Stone, IAEA, INDC(NDS)-0833, 2021). A site's number counts its element's sites in the structure's order."], "caution": "Some of these results are doubtful; see the notes after them.", "values": {"sites": {"Rh": {"Vzz_1e21_V_per_m2": 3.27, "asymmetry": 0.27}, "V": {"Vzz_1e21_V_per_m2": -5.14, "asymmetry": 0.64, "Vzz_axis": "at 15° to its shortest bond (to Se)", "isotope": "51V", "quadrupole_coupling_size_MHz": 6.47, "highest_NQR_line_MHz": 1.32}, "Se1": {"Vzz_1e21_V_per_m2": 12.6, "asymmetry": 0.72}, "Se2": {"Vzz_1e21_V_per_m2": -14.7, "asymmetry": 0.5}, "Se3": {"Vzz_1e21_V_per_m2": -18.6, "asymmetry": 0.06}, "Se4": {"Vzz_1e21_V_per_m2": 15.6, "asymmetry": 0.21}}}, "structure": {"cell": {"a": 12.938, "b": 3.475, "c": 5.854, "beta": 112.71}, "sites": [["Rh", "2a", 0, 0, 0], ["V", "2a", 0.4925, 0, 0.5877], ["Se", "2a", 0.1032, 0, 0.4592], ["Se", "2a", 0.3919, 0, 0.1074], ["Se", "2a", 0.6364, 0, 0.9773], ["Se", "2a", 0.8568, 0, 0.5732]], "relaxed_in": "r²SCAN+rVV10", "starting_structure": "a guess, made by putting other elements into another crystal's structure, and relaxing or resizing it with learned potentials"}, "ground_state": {"method": "r²SCAN+rVV10", "program": "dft", "energy_above_hull_meV_per_atom": 23, "magnetic_order": "none"}, "notes_on_the_results": {"notes": ["By Löwdin's projections, V's d orbitals hold 3.82 electrons, and dxy + dx²−y² − (dxz + dyz)/2 − dz² is −0.25, with z along the axis of Vzz. These counts move charge from anions to cations, so they compare only between sites with like neighbours, and to about 0.03 electron. A positive imbalance makes Vzz more positive, but uneven p orbitals, which aren't counted, often outweigh it.", "At Rh, Se1, Se2, Se3 and Se4, a coarser mesh of k-points may change the gradient by up to a quarter, or by 0.04 × 10²¹ V/m² where it is small."]}, "run_times": {"this_property": ["r²SCAN+rVV10 single point with electric field gradients, 2 runs (6 atoms): 44 s (1,536 k-points) and 64 s (3,456 k-points) on 16 vCPUs (AMD EPYC).", "r²SCAN+rVV10 single point (6 atoms, 784 k-points): 22 s on 16 vCPUs (AMD EPYC).", "Together these used 35 vCPU-minutes."]}}